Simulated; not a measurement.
{"formula": "Pd5Al3", "space_group": "Pbam", "property": "lattice thermal conductivity", "of": {"temperature_K": 600}, "method": {"name": "the phonons' Boltzmann equation with three-phonon, four-phonon and isotope scattering but none by electrons, and wave-like tunnelling between branches, on forces from r²SCAN", "program": "The DFT code, phono3py 4.13 and FourPhonon 1.3, with our own scripts for the force constants", "known_error": "In our test on six metals, against the lattice's part in published calculations that have the electrons' scattering, three came within 15% and three were about 2 to 4 times too high, and four carbides and nitrides that we checked for their high values were 4 to 9 times too high."}, "notes": ["The conductivity is a mean over directions, for the perfect lattice as it is at 0 K, whether or not that survives to this temperature.", "The force constants were fitted to the forces in 86 randomly displaced supercells, without the long-range forces of Born charges, which need a gap.", "In r²SCAN the crystal has no gap, or one of under 0.1 eV. Heat that electrons carry, which is most of a good metal's, is left out, and so is their scattering of phonons. In our test, InAs, InSb and black phosphorus, whose calculated gaps are under 0.1 eV, came within 13% of their measured conductivities. Cu, TiC and θ-TaN came within 15% of the lattice's part in published calculations that have that scattering, but W was 4 times as high. Al was about 2 to 3.5 times as high as published even without it. TiN, HfN, TaC and NbC, which were checked for their high values, were 4 to 9 times as high as published lattice parts.", "The strongest bonds set the cubic forces' share, which says little of a loosely held atom.", "The carriers' medians are weighted by the heat that each mode carries, and that of the free path needn't be the product of the other two. These medians follow whichever modes still carry the heat, so more scattering can raise them.", "Branches are counted from the lowest at each wavevector.", "The phonons' mesh has 495 wavevectors, and a listed mode's share of the heat is that of all its equivalent wavevectors together. The modes nearest Γ also stand for the longer waves that the mesh misses, so their shares, and those of the lowest frequencies, depend on the mesh. The four-phonon rates are sampled at random, so the lifetime and share of a mode that is scattered mostly that way can be far off.", "Tunnelling between branches is in the conductivity, and is left out of the shares of the heat and of the medians. Tunnelling isn't calculated again for any figure in grains, with one isotope or without four-phonon scattering.", "The grains' walls are taken to scatter every phonon.", "The heat capacity and the diffusivity too are the vibrations' alone.", "The supercells' electrons are smeared by 0.2 eV, which weakens any anomaly that comes from the Fermi surface.", "Wavevectors q are in the reciprocal axes of the conventional cell."], "caution": "Some of these results are doubtful; see the notes after them.", "structure": {"cell": {"a": 5.376, "b": 10.511, "c": 4.045}, "sites": [["Pd", "2a", 0, 0, 0], ["Pd", "4g", 0.0959, 0.2673, 0], ["Pd", "4h", 0.1869, 0.6061, 0.5], ["Al", "2c", 0, 0.5, 0], ["Al", "4h", 0.1641, 0.8581, 0.5]], "relaxed_in": "r²SCAN", "starting_structure": "a calculated one from the Materials Project"}, "values": {"conductivity_W_per_m_K": 1.5, "conductivity_by_axis_W_per_m_K": {"a": 1.6, "b": 1.4, "c": 1.6}, "isotopically_pure_conductivity_W_per_m_K": 1.5, "conductivity_in_100_nm_grains_W_per_m_K": 1.4, "lattice_thermal_diffusivity_mm2_per_s": 0.54, "isochoric_heat_capacity_MJ_per_m3_K": 2.85, "heat_carriers": {"median_free_path_nm": 5.1, "median_speed_km_per_s": 2.2, "median_lifetime_ps": 2.2, "percent_of_heat_capacity_that_carries_half_the_heat": 1.5}, "frequency_below_which_heat_is_carried_cm-1": {"50%": 63, "90%": 141}, "percent_of_heat_by_frequency_cm-1": {"0 to 40": 26, "40 to 60": 19, "60 to 80": 19, "80 to 100": 14, "100 to 120": 6, "120 to 140": 6, "140 to 160": 5, "160 to 180": 3, "over 180": 3}, "percent_of_heat_by_branch": {"1": 17, "2": 16, "3": 16, "4": 7, "5": 7, "6": 4, "7 to 48": 34}, "modes_that_carry_the_most_heat": [{"branch": 5, "at": "q = (1/9, 1/5, 1/11)", "equivalent_wavevectors": 8, "frequency_cm-1": 62, "speed_km_per_s": 4.7, "lifetime_ps": 3.8, "percent_of_heat": 2.9}, {"branch": 3, "at": "q = (0, 0, 1/11)", "equivalent_wavevectors": 2, "frequency_cm-1": 37, "speed_km_per_s": 4.6, "lifetime_ps": 11, "percent_of_heat": 2.8}, {"branch": 3, "at": "q = (1/9, 1/5, 0)", "equivalent_wavevectors": 4, "frequency_cm-1": 45, "speed_km_per_s": 4.5, "lifetime_ps": 7.2, "percent_of_heat": 2.8}, {"branch": 3, "at": "q = (1/9, 0, 0)", "equivalent_wavevectors": 2, "frequency_cm-1": 37, "speed_km_per_s": 5.1, "lifetime_ps": 9.3, "percent_of_heat": 2.7}, {"branch": 3, "at": "q = (0, 1/5, 0)", "equivalent_wavevectors": 2, "frequency_cm-1": 33, "speed_km_per_s": 4.7, "lifetime_ps": 8.9, "percent_of_heat": 2.0}, {"branch": 4, "at": "q = (0, 1/5, 1/11)", "equivalent_wavevectors": 4, "frequency_cm-1": 53, "speed_km_per_s": 5.0, "lifetime_ps": 3.1, "percent_of_heat": 1.5}, {"branch": 2, "at": "q = (1/9, 1/5, 0)", "equivalent_wavevectors": 4, "frequency_cm-1": 28, "speed_km_per_s": 2.9, "lifetime_ps": 9.0, "percent_of_heat": 1.4}, {"branch": 7, "at": "q = (1/9, 2/5, 1/11)", "equivalent_wavevectors": 8, "frequency_cm-1": 81, "speed_km_per_s": 4.0, "lifetime_ps": 2.9, "percent_of_heat": 1.4}], "heat_capacity_weighted_anharmonic_linewidth_percent_of_frequency": 5.5, "cubic_forces_at_classical_thermal_displacements_percent_of_harmonic": 27, "four_phonon_percent_of_heat_carrying_phonons_scattering": 18, "tunnelling_percent_of_conductivity": 22}, "ground_state": {"method": "r²SCAN", "program": "dft", "energy_above_hull_meV_per_atom": 0, "magnetic_order": "none"}, "notes_on_the_results": {"notes": ["The conductivity would be 20% higher without four-phonon scattering, and unchanged in the relaxation-time approximation.", "Our own correction for the longest sound waves, which phono3py's mesh samples poorly, gives 9% of the conductivity.", "At 600 K its phonons are strongly damped. Heat then also shifts their frequencies, which is left out, and can change the value by a third or more.", "A separate calculation of its harmonic spectrum, by frozen waves, found no imaginary mode at its own wavevectors.", "The remaining notes are on the crystal's structure and ground state.", "Learned potentials relaxed some other structures of this formula and put them higher, and DFT didn't calculate them, so one may still be lower."]}, "run_times": {"this_property": ["Drawing of randomly displaced supercells: 2 s on 4 vCPUs (AMD EPYC).", "r²SCAN single point, 90 runs: from 27 s (64 atoms, 24 k-points) to 3.8 min (80 atoms, 3×3×3 k-mesh) on 16 vCPUs, summing to 94 min.", "phono3py and FourPhonon, phonon Boltzmann transport with three-phonon scattering and randomly sampled four-phonon processes, after a fit of force constants to given forces (16 atoms, 495 three-phonon q-points): 3.9 min on 16 vCPUs (AMD EPYC).", "Together these used 26 vCPU-hours."]}}